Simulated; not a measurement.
{"material": "amorphous Si₈₁B₁₂Sr₇ oxide", "family": "silicate glasses and oxynitrides", "design": {"base": "Si", "second": "Sr", "second_percent": 7, "third": "B", "third_percent": 12, "fourth": null, "fourth_percent": 0, "nitrogen": 0}, "nominal_atomic_percent": {"B": 4.18, "O": 65.16, "Si": 28.22, "Sr": 2.44}, "method": "One cell of this glass, which learned potentials quenched from the melt and DFT then relaxed. One cell's values scatter about the glass's. Springs kept the hot anions from pairing. So fast a quench leaves more disorder than a real glass has, and the composition may really crystallise or unmix. VASP then calculated the cells in r²SCAN+rVV10 at one k-point, without spin. A cell counts as relaxed if no force is over 0.15 eV/Å. A learned potential proposes how the ions follow a strain or a field, and directions in which it slides are pinned. That can leave one cell's modulus a fifth too high. The moduli are Voigt's averages, an upper bound. Neighbours are counted within 1.32 times the cation's usual distance to its three nearest anions, and their means are over the cations. The mean bond length averages each kind of bond's median. The formation energy is from the elements' crystals and molecules, whose runs had their own cutoff and k-meshes, with no correction. The electrons' responses are plain r²SCAN's. The spectrum is of independent electrons on a finer mesh, with the empty bands raised by HSE06's shift. Tauc's line is fitted where α is 30,000 to 200,000 per cm, and no gap is given where it ends well below the cells' lowest transitions. The index is at 633 nm, from ε∞ in a finite field, with that spectrum's dispersion.", "check_against_measurements": {"summary": "Against measurements on dense films and bulk glasses of oxides and oxynitrides, this method's mean error, and its root-mean-square error in a change, were: density 1% low and 5% (45 cases); Young's modulus 18% low and 21% (29 cases); index 1% high and 3% (34 cases); dielectric constant κ 3% low and 37% (76 cases); Tauc gap 13% low and 23% (31 cases, and 1 with no value). Over amorphous materials of all sorts, they were 1% high and 2% for 50 bond lengths, and 1% high and 13% for 53 coordination numbers. No formation energy or thermal conductivity was compared.", "properties": {"density": {"bar": "met", "least_change_taken_as_resolved": "12%"}, "Young's modulus": {"bar": "missed, with an error in a change of 21% (23% among films), against a bar of 11% and 64% for predicting no change", "least_change_taken_as_resolved": "26%"}, "refractive index": {"bar": "missed, with an error in a change of 4.1% among films, against a bar of 3.5% and 19% for predicting no change", "least_change_taken_as_resolved": "7%"}, "dielectric constant κ": {"bar": "missed, with an error in a change of 37% (45% among films), against a bar of 15% and 90% for predicting no change", "least_change_taken_as_resolved": "45%"}, "Tauc gap": {"bar": "missed, with an error in a change of 23%, against a bar of 9% and 39% for predicting no change", "least_change_taken_as_resolved": "26%"}, "mean bond length": {"bar": "missed, with an error in a change of 2.7% among films, against a bar of 2% and 22% for predicting no change", "least_change_taken_as_resolved": "4%"}, "mean coordination number": {"bar": "missed, with an error in a change of 13% (15% among films), against a bar of 10% and 69% for predicting no change", "least_change_taken_as_resolved": "17%"}}}, "caution": "Some of these results are doubtful; see the notes after them.", "atoms_in_the_cell": {"B": 4, "O": 65, "Si": 28, "Sr": 3}, "density_g_per_cm3": 2.306, "youngs_modulus_gpa": 49.107, "mean_coordination": 4.0, "mean_bond_length_angstrom": 1.707, "formation_energy_ev_per_atom": -2.913, "static_dielectric_constant": 4.717, "refractive_index": 1.473, "tauc_gap_ev": 6.775, "bulk_modulus_gpa": 31.157, "shear_modulus_gpa": 19.844, "electronic_dielectric_constant": 2.145, "hse06_gap_between_levels_at_gamma_ev": 5.375, "failures": [], "structure_from_the_learned_potential": {"cubic_cell_side_angstrom": 11.544, "positions_angstrom": {"B": [[2.393, 3.096, 7.214], [7.423, 5.414, 6.67], [1.319, 1.656, 5.728], [7.538, 10.74, 0.16]], "O": [[8.616, 11.538, 11.478], [7.972, 3.066, 3.937], [10.878, 10.327, 4.215], [5.383, 9.866, 9.555], [2.609, 4.39, 7.474], [9.616, 3.549, 11.065], [2.892, 6.778, 5.067], [9.919, 5.927, 4.271], [3.093, 2.01, 7.652], [8.651, 6.057, 7.045], [0.816, 4.597, 11.269], [11.137, 6.33, 7.465], [1.212, 2.144, 10.183], [6.124, 4.642, 9.3], [1.065, 7.233, 0.352], [5.622, 2.36, 7.884], [5.761, 0.971, 3.293], [0.267, 11.221, 9.325], [1.719, 6.383, 8.976], [1.299, 0.576, 5.158], [0.373, 7.591, 4.724], [6.271, 7.379, 9.75], [10.947, 6.542, 10.072], [5.123, 8.558, 0.307], [2.963, 4.178, 9.995], [10.03, 10.55, 1.754], [10.412, 5.744, 0.921], [7.847, 2.676, 9.298], [8.971, 10.878, 6.197], [6.617, 11.184, 1.067], [0.299, 8.616, 8.76], [5.554, 3.367, 4.673], [1.566, 6.53, 2.747], [7.361, 0.016, 8.473], [5.514, 8.032, 2.866], [7.41, 4.035, 7.102], [0.83, 4.998, 4.654], [10.351, 4.173, 6.125], [9.369, 1.535, 2.094], [9.526, 9.957, 8.559], [7.979, 5.774, 11.483], [1.968, 0.609, 1.997], [4.419, 1.167, 1.061], [0.631, 9.071, 2.267], [7.422, 9.501, 11.101], [11.418, 10.255, 6.81], [7.23, 5.391, 5.232], [1.336, 2.801, 6.325], [3.017, 8.48, 1.825], [6.311, 5.174, 2.963], [4.421, 1.3, 5.551], [4.781, 11.434, 7.634], [3.535, 2.337, 3.233], [10.294, 1.749, 9.284], [4.176, 6.224, 8.719], [9.833, 8.201, 3.07], [6.923, 9.552, 7.367], [4.525, 10.393, 2.318], [9.706, 8.462, 5.627], [10.552, 3.376, 3.603], [11.061, 0.811, 0.106], [9.931, 4.27, 8.637], [8.723, 4.11, 1.821], [6.292, 6.248, 7.236], [2.555, 2.968, 0.792]], "Si": [[4.618, 8.811, 1.832], [1.531, 6.441, 4.388], [0.247, 6.997, 8.776], [11.511, 1.089, 10.115], [6.05, 8.761, 10.545], [9.959, 5.195, 7.33], [2.884, 5.292, 8.816], [6.735, 3.426, 8.403], [6.836, 4.245, 4.129], [3.02, 1.752, 1.754], [10.32, 7.464, 4.498], [1.569, 7.784, 1.765], [0.073, 6.011, 11.444], [9.388, 3.068, 9.545], [9.776, 0.424, 0.987], [8.291, 10.483, 7.636], [11.164, 10.033, 8.418], [4.838, 2.034, 4.151], [6.006, 10.614, 8.275], [10.701, 9.552, 2.776], [5.793, 6.146, 8.778], [5.373, 0.195, 1.911], [9.113, 4.816, 0.414], [4.538, 1.427, 7.171], [10.819, 4.578, 4.647], [10.262, 10.005, 5.702], [1.882, 3.434, 10.958], [9.16, 2.969, 2.843]], "Sr": [[2.227, 10.586, 3.582], [5.186, 6.744, 4.898], [7.511, 6.867, 1.929]]}}, "structure_relaxed_by_dft": {"cubic_cell_side_angstrom": 11.536, "positions_angstrom": {"B": [[2.396, 3.091, 7.217], [7.422, 5.411, 6.649], [1.293, 1.661, 5.72], [7.536, 10.75, 0.155]], "O": [[8.601, 0.03, 11.456], [7.972, 3.039, 3.936], [10.843, 10.328, 4.196], [5.382, 9.867, 9.572], [2.629, 4.385, 7.475], [9.617, 3.552, 11.06], [2.871, 6.825, 5.083], [9.912, 5.919, 4.263], [3.086, 2.001, 7.659], [8.649, 6.054, 7.029], [0.804, 4.59, 11.251], [11.138, 6.332, 7.452], [1.225, 2.144, 10.171], [6.127, 4.642, 9.284], [1.076, 7.221, 0.343], [5.618, 2.35, 7.883], [5.757, 0.967, 3.3], [0.285, 11.223, 9.294], [1.715, 6.368, 8.974], [1.276, 0.582, 5.149], [0.35, 7.6, 4.733], [6.286, 7.381, 9.734], [10.933, 6.546, 10.062], [5.149, 8.535, 0.323], [2.968, 4.179, 10.002], [10.004, 10.528, 1.722], [10.404, 5.749, 0.922], [7.852, 2.678, 9.285], [8.951, 10.891, 6.196], [6.613, 11.175, 1.07], [0.312, 8.615, 8.755], [5.552, 3.364, 4.68], [1.559, 6.55, 2.754], [7.356, 0.026, 8.484], [5.497, 7.998, 2.88], [7.401, 4.03, 7.084], [0.84, 5.007, 4.653], [10.354, 4.169, 6.121], [9.381, 1.521, 2.097], [9.528, 9.959, 8.554], [7.962, 5.762, 11.487], [1.959, 0.602, 2.02], [4.404, 1.154, 1.067], [0.62, 9.067, 2.256], [7.433, 9.506, 11.088], [11.403, 10.236, 6.786], [7.236, 5.386, 5.207], [1.333, 2.8, 6.332], [3.012, 8.491, 1.803], [6.311, 5.135, 2.939], [4.404, 1.305, 5.555], [4.776, 11.416, 7.63], [3.533, 2.338, 3.236], [10.301, 1.757, 9.27], [4.18, 6.229, 8.728], [9.812, 8.192, 3.057], [6.921, 9.543, 7.38], [4.536, 10.374, 2.335], [9.657, 8.466, 5.606], [10.559, 3.363, 3.609], [11.063, 0.806, 0.095], [9.929, 4.278, 8.632], [8.739, 4.102, 1.832], [6.283, 6.24, 7.218], [2.545, 2.967, 0.805]], "Si": [[4.616, 8.793, 1.841], [1.519, 6.465, 4.395], [0.25, 6.998, 8.768], [11.518, 1.088, 10.098], [6.064, 8.754, 10.545], [9.961, 5.197, 7.322], [2.891, 5.29, 8.821], [6.732, 3.418, 8.39], [6.84, 4.222, 4.12], [3.009, 1.746, 1.762], [10.292, 7.462, 4.493], [1.566, 7.79, 1.753], [0.07, 6.009, 11.43], [9.392, 3.072, 9.539], [9.774, 0.425, 0.972], [8.286, 10.485, 7.64], [11.167, 10.029, 8.399], [4.833, 2.031, 4.155], [6.005, 10.609, 8.284], [10.679, 9.547, 2.758], [5.799, 6.149, 8.766], [5.371, 0.19, 1.915], [9.108, 4.813, 0.423], [4.53, 1.419, 7.176], [10.822, 4.575, 4.643], [10.232, 10.006, 5.687], [1.882, 3.432, 10.958], [9.17, 2.952, 2.849]], "Sr": [[2.222, 10.566, 3.601], [5.157, 6.681, 4.885], [7.506, 6.852, 1.954]]}}, "notes_on_the_results": {"known_limit": "Over the 6 cells of amorphous Si₈₁B₁₂Sr₇ oxide, 3 of the 24 B atoms have only two neighbours. The learned potential's fast quench often leaves such atoms, so boron's coordination here, and the properties that depend on it, needn't be a real glass's."}, "run_times": ["melt and quench on the learned potential PET-MAD-S 1.6 (with VASP's single points, to correct its pressure), 6 runs (98 to 100 atoms): 5,409 to 9,269 s each on 4 vCPUs (AMD EPYC).", "r²SCAN+rVV10 relaxation in VASP, 6 runs (98 to 100 atoms): 276 to 1,962 s each on 16 vCPUs (AMD EPYC).", "r²SCAN response to a field in VASP, 4 runs (98 to 100 atoms): 1,463 to 2,088 s each on 16 vCPUs (AMD EPYC, Intel Xeon).", "r²SCAN+rVV10 force constants in VASP, 4 runs (98 to 100 atoms): 593 to 940 s each on 16 vCPUs (AMD EPYC, Intel Xeon).", "r²SCAN+rVV10 elastic constants in VASP, 6 runs (98 to 100 atoms): 924 to 1,415 s each on 16 vCPUs (AMD EPYC, Intel Xeon).", "HSE06 levels in VASP, 4 runs (98 to 100 atoms): 175 to 323 s each on 16 vCPUs (AMD EPYC, Intel Xeon).", "r²SCAN optical spectrum in VASP, 4 runs (98 to 100 atoms): 463 to 688 s each on 16 vCPUs (AMD EPYC, Intel Xeon).", "r²SCAN response to a field in VASP (again, by damped steps, as the Born charges had missed their sum rule), 2 runs (98 to 100 atoms): 1,934 to 2,352 s each on 16 vCPUs (AMD EPYC)."]}